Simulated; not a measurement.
{"formula": "Mg14NiZn", "space_group": "Amm2", "property": "orbital make-up of the electronic states", "method": {"name": "r²SCAN, with Löwdin's projections of the states", "program": "our DFT code", "known_error": "In our tests on 61 crystals, our DFT code and VASP agreed within 0.05 eV on a centre and 1 point on a share nine times in ten, but another choice of orbitals often changes a share by 10 to 60% of itself, and typically moves a centre by 0.1 eV, or by 0.3 for an early metal's d and 0.7 for a metal's p."}, "notes": ["Our DFT code projects the states on free atoms' orbitals, made orthogonal by Löwdin's method, and our own script averages over energy, so counts and shares are approximate.", "A shell's centre is the mean energy of the middle 80% of its filled states, over all its element's atoms, and its marks are the means around their 10% and 90% points. Its count includes its share of the bonds, so a formally empty shell has one too.", "In our tests against measurement (in arXiv:1505.05245 and arXiv:2007.11150), r²SCAN put the d states of Zn and Cd 1.6 to 3.2 eV too high.", "Energies are from the Fermi level, and states are counted down to −12 eV, or −17 for Zn 3d. A shell may have gaps between its marks, so its centre is a mean and needn't be a level. Weight in a distant band can pull a mark far out, and the centre too.", "Densities of states are of both spins, and are converged to about 5%, except beside narrow peaks and in dips. Those at the Fermi level are averaged over about 0.1 eV, so beside a steep edge they take in its tail."], "caution": "Some of these results are doubtful; see the notes after them.", "structure": {"cell": {"a": 9.838, "b": 6.303, "c": 10.673}, "sites": [["Mg", "2a", 0, 0, 0], ["Mg", "2a", 0, 0, 0.4994], ["Mg", "4c", 0.2489, 0, 0.6706], ["Mg", "4c", 0.2545, 0, 0.1691], ["Mg", "4d", 0, 0.2487, 0.2547], ["Mg", "4e", 0.5, 0.2474, 0.2292], ["Mg", "8f", 0.2809, 0.243, 0.9271], ["Ni", "2b", 0.5, 0, 0.0148], ["Zn", "2b", 0.5, 0, 0.5022]], "relaxed_in": "r²SCAN", "starting_structure": "a calculated one from the Alexandria database"}, "values": {"filled_shells": {"Ni 3d": {"electrons_per_atom": 9.1, "centre_eV": -1.33, "lower_mark_eV": -2.0, "upper_mark_eV": -0.7}, "Zn 3d": {"electrons_per_atom": 10.0, "centre_eV": -7.5, "lower_mark_eV": -7.6, "upper_mark_eV": -7.4}}, "states_at_the_fermi_level_per_eV_per_atom": 0.32, "mean_states_per_eV_per_atom_in_ranges_from_the_fermi_level": {"−1.5 to 0 eV": 0.6, "−0.3 to 0 eV": 0.34, "0 to 0.3 eV": 0.34, "0 to 1.5 eV": 0.4}, "shares_at_the_fermi_level_percent": {"Ni 3d": 9, "the rest": 91}, "states_at_the_fermi_level_per_eV_per_atom_of_its_element": {"Ni 3d": 0.48, "Zn 3d": 0.004}}, "ground_state": {"method": "r²SCAN", "program": "our DFT code", "energy_above_hull_meV_per_atom": 70, "magnetic_order": "none"}, "notes_on_the_results": {"notes": ["Within 1.5 eV of the Fermi level the density of states, per eV and atom and averaged over about 0.1 eV, is highest (1.33) at −1.45 eV. It stays above half of that from −1.68 to −1.32 eV, which reaches beyond those 1.5 eV. Within 1.5 eV of the Fermi level it is lowest (0.31) at −0.05 eV.", "The rest of the states lies in shells that aren't named, such as most elements' outer s, or in no orbital, as between the atoms. At the Fermi level it is so large that the named shells are a poor description. Most metals' empty p shells aren't projected on, so their neighbours' counts and shares take in part of that weight."]}, "run_times": {"this_property": ["Our DFT code, r²SCAN single point with density of states (16 atoms, 196 k-points, 1,008-point k-mesh for the density of states): 1.9 min on 16 vCPUs (Intel Xeon)."]}}